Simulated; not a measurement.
{"material": "amorphous SiO₂/largely crystalline HfO₂ with an oxide layer of C", "family": "dipole layers between amorphous silica and largely crystalline hafnia", "design": {"dopant": "C", "codopant": null, "share": 50}, "added_cations_1e14_per_cm2": {"C": 7.26}, "method": "Learned potentials made this structure. NEP89 quenched the two films, and PET-MAD relaxed them, and then, with every mass set to 25 u, melted the middle of the stack at 5000 K, held it at 3200 K for 4.5 ps, cooled it to 1400 K in 9 ps and then to 100 K, and relaxed it. r²SCAN at 500 eV (PAW, Γ point, dipole correction) then relaxed it for up to 12 steps, towards 0.12 eV/Å. Atoms tagged 0 stayed where the potentials put them, and those tagged 2 moved as one body. The undoped stacks' and crystalline oxides' values were calculated beforehand in the DFT code, with the same PAW files. A threshold shift is the vacuum step of a blank, which is the same stack with a layer of HfO₂, less this stack's. In trials with C alone, no chain of bonds joined the silica to the hafnia in 12 of 16 cells. The shift of such a cell is that of two separate faces with the oxide between them, and not of a bonded gate stack. About half of the carbon was free CO₂.", "check_against_measurements": "This method missed its check: for six elements, differences between mean shifts were 0.32 V off, where 0.25 was allowed and predicting no change gives 0.44. That supports a large change's direction, and not its size. The other quantities are unchecked. No measured shift was compared for C.", "limits": "There is no silicon channel, gate metal or fixed charge, and the layer was put at the interface by hand. The potentials have no explicit long-range electrostatics. PET-MAD's energies favour large dipoles more than r²SCAN's do, so it probably exaggerates differences between layers. The slab's free faces can set its gap. The melt's height is fixed by an assumed volume for each oxide, which the added thickness mostly repeats.", "note": "This is one small glass. Its step scatters from glass to glass by 0.6 to 1.2 V, depending on the layer, so only the mean of many is a prediction. A state's shares are as the DFT code divides it among the atoms, and another division would give other shares.", "zero_of_the_shifts": "The blank only adds HfO₂ to HfO₂, which should shift nothing, yet its vacuum step lies 0.26 ± 0.05 V from that of the stack with no layer, for an unknown cause. So the zero of these shifts is unsure by about that much, and those from the blank were mostly more negative than the measured ones.", "r2SCAN": {"vacuum_step_hafnia_less_silica_eV": 0.597, "slab_gap_eV": 4.544, "highest_filled_state_shares": {"Si": 0.0, "O": 0.95, "Hf": 0.05, "C": 0.0}, "lowest_empty_state_shares": {"Si": 0.0, "O": 0.4, "Hf": 0.55, "C": 0.04}, "threshold_shift_V": -0.994, "largest_force_left_eV_per_angstrom": 0.105, "dopants": {"C": {"effective_coordination_number": 2.31, "oxygen_bond_angstrom": 1.203, "share_of_its_oxygens_on_Si": 0.11, "share_of_its_oxygens_on_Hf": 0.37}}, "Si_O_Si_bridges": 47, "oxygens_on_one_Si": 2, "O_O_bonds": 0}, "structure_from_the_learned_potentials": {"cell_angstrom": [10.5, 10.5, 31.0], "elements": "Si O O Si Si Si Si O O Si Si O Si O O O O O O Si O O Si O O O O Si O Si O Si O O O O O O Si O O O Si O Si O Si Si O Si O Si Si O O Si O O O O O O O Si O Si O O O O O O O O O O Hf O O O O O O Hf Hf O Hf Hf Hf Hf O Hf O O Hf Hf Hf O O O O O O Hf Hf O O O O O O O Hf O O Hf O O O O O Hf O Hf O O O O O O O Hf O Hf O Hf Hf O O O Hf O Hf Hf O C O C O C C O C O O O O O C O O C C O O O O O", "tags": "111001111100101010001101100110101000101010111000011100101001101101110101111211211211111112111211211121221121112122111221211122121221121121112211111111111111111111111111", "positions_angstrom": [[0.446, 0.983, 12.776], [4.073, 4.283, 10.58], [3.372, 8.057, 11.512], [3.596, 3.694, 6.473], [5.059, 10.08, 8.293], [7.319, 4.714, 12.009], [1.446, 5.128, 12.744], [10.056, 10.267, 12.208], [9.986, 2.286, 12.797], [1.908, 7.456, 11.238], [6.963, 6.134, 8.061], [6.933, 4.547, 8.351], [9.965, 9.415, 10.821], [4.485, 0.013, 5.083], [5.784, 4.48, 12.554], [4.47, 0.942, 7.597], [1.785, 1.149, 11.912], [0.477, 1.61, 7.74], [4.698, 9.013, 7.145], [1.615, 8.083, 6.932], [3.038, 4.808, 12.966], [10.211, 5.768, 9.213], [4.222, 6.594, 6.426], [0.812, 4.466, 11.393], [7.723, 3.815, 10.704], [10.227, 4.294, 7.082], [6.672, 10.283, 8.46], [4.524, 9.122, 11.147], [4.04, 2.479, 12.509], [5.058, 1.201, 6.08], [8.371, 4.322, 13.182], [3.952, 9.093, 5.682], [9.972, 10.435, 9.565], [4.401, 7.62, 5.145], [2.312, 8.982, 5.723], [0.42, 6.954, 6.86], [1.346, 6.738, 12.602], [8.428, 6.353, 7.358], [4.253, 3.094, 9.467], [5.656, 6.439, 7.169], [0.813, 8.52, 10.74], [4.059, 3.789, 8.021], [3.357, 1.333, 11.587], [3.377, 1.835, 10.029], [7.178, 3.249, 9.272], [4.502, 2.638, 5.629], [7.608, 0.792, 7.561], [0.862, 3.185, 7.557], [8.03, 2.126, 8.432], [7.259, 7.626, 10.836], [5.497, 3.345, 15.564], [1.013, 5.065, 9.898], [9.959, 5.845, 7.599], [2.048, 3.235, 6.457], [8.607, 8.53, 10.856], [10.395, 0.1, 7.994], [6.886, 7.11, 9.349], [1.39, 3.783, 8.984], [3.802, 5.15, 5.825], [4.355, 9.528, 9.597], [4.229, 0.01, 11.915], [8.996, 0.065, 7.132], [0.478, 4.516, 13.906], [4.259, 4.049, 12.181], [0.916, 9.347, 7.733], [9.662, 3.549, 13.74], [5.766, 2.534, 9.568], [6.0, 8.505, 11.412], [6.688, 1.162, 6.245], [2.063, 6.292, 10.098], [2.917, 7.122, 7.341], [7.489, 6.298, 11.737], [3.855, 10.452, 21.994], [1.527, 3.675, 21.288], [6.839, 1.85, 21.257], [6.779, 0.278, 25.917], [1.723, 1.989, 17.595], [3.978, 5.111, 21.027], [8.709, 6.055, 24.277], [8.821, 10.197, 21.386], [6.405, 4.395, 20.698], [9.973, 4.014, 23.536], [3.1, 8.444, 16.833], [4.725, 3.608, 19.764], [6.84, 0.917, 17.891], [5.34, 7.217, 17.497], [0.422, 4.43, 19.793], [3.064, 0.73, 20.334], [0.266, 2.377, 22.518], [5.307, 5.855, 24.786], [6.308, 6.052, 23.041], [5.643, 2.285, 22.948], [9.609, 8.59, 19.064], [3.62, 9.446, 24.745], [6.753, 10.248, 21.067], [10.334, 5.927, 23.053], [7.646, 7.633, 23.571], [4.136, 2.561, 21.474], [8.945, 4.73, 19.126], [1.188, 0.73, 19.022], [6.691, 4.856, 25.761], [9.11, 7.61, 22.085], [0.411, 7.556, 24.041], [5.539, 9.897, 24.727], [9.008, 6.843, 19.913], [6.382, 8.398, 21.935], [7.453, 2.721, 23.827], [3.321, 7.592, 22.188], [8.509, 1.171, 19.073], [0.794, 8.928, 21.104], [2.031, 2.518, 23.662], [1.032, 3.727, 18.075], [2.783, 0.59, 23.489], [6.105, 7.925, 24.897], [2.051, 5.841, 16.075], [4.934, 9.22, 18.425], [4.421, 7.169, 19.48], [6.425, 0.31, 23.11], [4.665, 4.142, 23.764], [6.319, 2.72, 18.621], [3.553, 6.586, 25.289], [2.959, 4.142, 22.638], [9.833, 5.508, 21.216], [9.971, 10.335, 19.758], [8.588, 9.312, 24.188], [9.932, 0.846, 23.632], [2.528, 9.913, 14.292], [8.944, 2.442, 25.866], [8.704, 6.792, 17.336], [1.88, 5.681, 23.254], [4.5, 1.332, 24.313], [7.918, 3.127, 19.981], [9.269, 3.061, 15.262], [8.221, 0.97, 24.747], [5.103, 0.345, 19.777], [10.222, 9.336, 22.92], [8.346, 4.097, 24.962], [0.833, 8.615, 16.41], [1.473, 0.935, 21.685], [9.73, 2.743, 20.802], [2.503, 7.714, 24.044], [1.498, 9.645, 23.793], [5.656, 6.404, 21.203], [2.288, 7.8, 20.492], [10.209, 1.696, 16.756], [9.198, 2.066, 16.139], [0.845, 0.9, 14.372], [4.832, 6.488, 18.378], [1.204, 6.347, 19.658], [6.158, 4.299, 15.605], [8.486, 7.802, 16.798], [6.887, 9.539, 18.99], [7.216, 0.35, 12.92], [6.812, 5.252, 15.651], [3.347, 2.292, 18.865], [5.322, 10.471, 17.031], [7.164, 1.043, 11.99], [7.108, 6.808, 19.951], [2.306, 4.723, 16.007], [4.687, 5.232, 18.322], [8.033, 1.573, 16.32], [1.963, 0.303, 14.878], [1.967, 8.543, 16.596], [2.595, 3.598, 15.906], [3.06, 9.35, 19.411], [8.252, 8.789, 16.251], [7.275, 10.165, 13.851], [2.284, 0.784, 16.044]]}, "structure_after_r2SCAN": {"cell_angstrom": [10.5, 10.5, 31.0], "elements": "Si O O Si Si Si Si O O Si Si O Si O O O O O O Si O O Si O O O O Si O Si O Si O O O O O O Si O O O Si O Si O Si Si O Si O Si Si O O Si O O O O O O O Si O Si O O O O O O O O O O Hf O O O O O O Hf Hf O Hf Hf Hf Hf O Hf O O Hf Hf Hf O O O O O O Hf Hf O O O O O O O Hf O O Hf O O O O O Hf O Hf O O O O O O O Hf O Hf O Hf Hf O O O Hf O Hf Hf O C O C O C C O C O O O O O C O O C C O O O O O", "tags": "111001111100101010001101100110101000101010111000011100101001101101110101111211211211111112111211211121221121112122111221211122121221121121112211111111111111111111111111", "positions_angstrom": [[0.456, 0.96, 12.813], [4.092, 4.281, 10.584], [3.397, 8.037, 11.498], [3.596, 3.694, 6.473], [5.059, 10.08, 8.293], [7.349, 4.703, 12.018], [1.474, 5.12, 12.755], [10.055, 10.266, 12.206], [10.019, 2.279, 12.832], [1.926, 7.45, 11.236], [6.963, 6.134, 8.061], [6.933, 4.547, 8.351], [9.981, 9.41, 10.828], [4.485, 0.013, 5.083], [5.813, 4.459, 12.553], [4.47, 0.942, 7.597], [1.8, 1.128, 11.946], [0.477, 1.61, 7.74], [4.698, 9.013, 7.145], [1.615, 8.083, 6.932], [3.066, 4.794, 12.97], [10.209, 5.761, 9.214], [4.222, 6.594, 6.426], [0.844, 4.465, 11.394], [7.736, 3.812, 10.7], [10.227, 4.294, 7.082], [6.672, 10.283, 8.46], [4.541, 9.112, 11.146], [4.06, 2.468, 12.508], [5.058, 1.201, 6.08], [8.411, 4.313, 13.174], [3.952, 9.093, 5.682], [9.981, 10.425, 9.564], [4.401, 7.62, 5.145], [2.312, 8.982, 5.723], [0.42, 6.954, 6.86], [1.377, 6.729, 12.595], [8.428, 6.353, 7.358], [4.255, 3.092, 9.472], [5.656, 6.439, 7.169], [0.837, 8.528, 10.747], [4.059, 3.789, 8.021], [3.362, 1.323, 11.598], [3.378, 1.835, 10.038], [7.179, 3.25, 9.275], [4.502, 2.638, 5.629], [7.608, 0.792, 7.561], [0.862, 3.185, 7.557], [8.03, 2.126, 8.432], [7.278, 7.617, 10.838], [5.53, 3.478, 15.589], [1.018, 5.065, 9.901], [9.959, 5.845, 7.599], [2.048, 3.235, 6.457], [8.633, 8.508, 10.847], [10.395, 0.1, 7.994], [6.893, 7.104, 9.351], [1.39, 3.783, 8.984], [3.802, 5.15, 5.825], [4.363, 9.524, 9.596], [4.237, -0.002, 11.913], [8.996, 0.065, 7.132], [0.512, 4.512, 13.914], [4.286, 4.037, 12.186], [0.916, 9.347, 7.733], [9.693, 3.544, 13.773], [5.769, 2.532, 9.562], [6.024, 8.508, 11.4], [6.688, 1.162, 6.245], [2.066, 6.296, 10.083], [2.917, 7.122, 7.341], [7.501, 6.291, 11.739], [3.871, 10.588, 22.01], [1.539, 3.765, 21.261], [6.834, 1.984, 21.276], [6.764, 0.405, 25.926], [1.686, 2.026, 17.613], [3.959, 5.223, 21.055], [8.694, 6.181, 24.286], [8.806, 10.298, 21.382], [6.375, 4.502, 20.74], [9.958, 4.141, 23.544], [2.997, 8.391, 16.948], [4.711, 3.727, 19.794], [6.774, 1.024, 17.956], [5.344, 7.307, 17.501], [0.488, 4.585, 19.75], [3.05, 0.856, 20.36], [0.247, 2.504, 22.522], [5.292, 5.981, 24.795], [6.292, 6.177, 23.055], [5.624, 2.428, 22.968], [9.566, 8.683, 19.032], [3.604, 9.572, 24.754], [6.714, 10.382, 21.104], [10.332, 6.058, 23.072], [7.631, 7.759, 23.58], [4.116, 2.672, 21.489], [8.956, 4.934, 19.237], [1.165, 0.802, 19.06], [6.676, 4.982, 25.769], [9.039, 7.72, 22.092], [0.396, 7.682, 24.05], [5.524, 10.024, 24.735], [8.949, 7.002, 19.972], [6.326, 8.544, 21.966], [7.438, 2.848, 23.836], [3.355, 7.689, 22.188], [8.472, 1.275, 19.097], [0.765, 8.95, 21.095], [2.016, 2.644, 23.67], [0.922, 3.74, 18.011], [2.768, 0.716, 23.498], [6.09, 8.052, 24.906], [2.443, 5.744, 15.974], [4.918, 9.303, 18.455], [4.414, 7.278, 19.479], [6.41, 0.437, 23.118], [4.65, 4.268, 23.772], [6.304, 2.861, 18.641], [3.538, 6.712, 25.298], [2.935, 4.262, 22.652], [10.146, 5.835, 21.152], [9.931, 10.419, 19.745], [8.573, 9.438, 24.197], [9.917, 0.973, 23.641], [2.496, 9.826, 14.365], [8.929, 2.568, 25.875], [8.456, 6.953, 17.353], [1.865, 5.807, 23.263], [4.484, 1.458, 24.322], [7.894, 3.27, 20.003], [9.317, 3.08, 15.292], [8.206, 1.097, 24.756], [5.115, 0.507, 19.761], [10.212, 9.465, 22.928], [8.33, 4.224, 24.971], [0.76, 8.338, 16.346], [1.446, 1.027, 21.707], [9.695, 2.918, 20.838], [2.488, 7.84, 24.053], [1.483, 9.771, 23.802], [5.583, 6.561, 21.259], [2.301, 7.86, 20.475], [10.158, 1.64, 16.774], [9.168, 2.083, 16.173], [0.834, 0.839, 14.4], [4.828, 6.585, 18.383], [1.481, 6.361, 19.476], [6.239, 4.401, 15.601], [8.29, 7.997, 16.864], [6.849, 9.626, 19.026], [7.1, 0.472, 12.944], [6.938, 5.324, 15.597], [3.3, 2.406, 18.877], [5.295, 10.55, 17.052], [7.103, 1.154, 12.0], [7.056, 6.912, 20.025], [2.56, 4.602, 15.976], [4.673, 5.332, 18.336], [7.973, 1.686, 16.35], [1.925, 0.218, 14.95], [1.876, 8.375, 16.638], [2.714, 3.442, 15.932], [3.075, 9.465, 19.471], [8.116, 9.017, 16.346], [7.108, 10.295, 13.883], [2.204, 0.686, 16.124]]}, "run_times": ["melt and quench of 2 cells with the learned potential PET-MAD, 64 runs (168 atoms): 2,936 to 5,599 s each on 4 vCPUs (AMD EPYC).", "r²SCAN relaxation, 125 runs (168 atoms): 223 to 1,000 s each on 16 vCPUs (AMD EPYC, Intel Xeon).", "HSE06 single point, 3 runs (168 atoms): 396 to 629 s each on 16 vCPUs (AMD EPYC).", "r²SCAN relaxation (168 atoms): 431 s on 16 vCPUs (AMD EPYC)."]}